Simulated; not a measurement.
{"formula": "CoNi", "space_group": "C2/m", "property": "magnetic ground state among collinear orders", "method": {"name": "r²SCAN", "program": "dft", "known_error": "On metals of V to Ni other than oxides and halides in our tests, it told rightly whether a magnet has a net moment or is an antiferromagnet in 82 of 96, made strong magnets' net moments 14% too large on average, and gave moments to 13 of 22 that have no magnetic order. Its competing phases and elements may have used any of our builds. Put on one zero, their energies agreed within 0.13 meV per atom in nine of ten, but about one magnetic run in fifty ended in another state."}, "notes": ["The moments are spins alone, and a site's is that within a sphere whose radius is about 0.4 of its atom's shortest bond.", "Moments that are too large can reverse the polarisation's sign, as they do in iron.", "r²SCAN puts the magnetic metals Cr, Fe and Co too low in energy beside many of their compounds, so one that has been made can seem unstable, most of all where that element is among its competing phases.", "In our tests r²SCAN made most magnetic metals' net moments too large, a few by over half. A weak moment can be several times too large, and even a large one may not be real."], "caution": "Some of these results are doubtful; see the notes after them.", "values": {"magnetic_order": "ferromagnetic", "kind_of_order_is_decided_in_this_method": true, "net_moment_μB_per_formula_unit": 2.59, "magnetisation_T": 1.42, "site_moments_μB": {"Co": 1.99, "Ni": 0.81}, "spin_polarisation_at_fermi_level_percent": -69, "list_of_orders": [{"order": "parallel spins", "energy_meV_per_magnetic_atom": 0}, {"order": "spins opposed in none of the Co–Co pairs at 2.44 Å, 1/3 of the Ni–Ni pairs at 2.44 Å and 1/3 of the Co–Ni pairs at 2.46 Å (0.2 μB on Ni)", "energy_meV_per_magnetic_atom": 120}, {"order": "spins opposed in none of the Co–Co pairs at 2.44 Å, none of the Ni–Ni pairs at 2.44 Å and 1/3 of the Co–Ni pairs at 2.46 Å", "energy_meV_per_magnetic_atom": 123}, {"order": "spins opposed in all of the Co–Co pairs at 2.44 Å, 2/3 of the Ni–Ni pairs at 2.44 Å and 1/3 of the Co–Ni pairs at 2.46 Å (0.3 μB on Ni)", "energy_meV_per_magnetic_atom": 230}]}, "measured": ["Measured on CoNi (alloy, Fm-3m): ordered moment 1.8 μB (for Co, neutron diffuse scattering).", "Measured on CoNi (alloy, Fm-3m): ordered moment 0.65 μB (for Ni, neutron diffuse scattering).", "Measured on NiCo (Fm-3m): ordered moment 1.8 μB (for Co, neutron diffraction).", "Measured on NiCo (Fm-3m): ordered moment 0.6 μB (for Ni, neutron diffraction).", "Measured on CoNi (alloy, Fm-3m): saturation moment per atom 1.235 μB (magnetic induction).", "Measured on Co0.5Ni0.5 (alloy, Fm-3m): saturation moment per atom 1.14 μB.", "Measured on NiCo (Fm-3m): saturation moment per atom 1.2 μB (extrapolated to 0 K and infinite field, magnetic induction).", "Measured on Co0.5Ni0.5 (alloy, fcc, Fm-3m): saturation moment per atom 1.173 μB (298 K)."], "structure": {"cell": {"a": 9.107, "b": 2.441, "c": 4.335, "beta": 118.25}, "sites": [["Co", "4i", 0.1239, 0, 0.2855], ["Ni", "4i", 0.3758, 0, 0.2137]], "relaxed_in": "r²SCAN", "starting_structure": "a calculated one from the Alexandria database"}, "ground_state": {"method": "r²SCAN", "program": "dft", "energy_above_hull_meV_per_atom": 34}, "notes_on_the_results": {"notes": ["By their coarse meshes of k-points, the list's energies can be several meV off.", "The polarisation is averaged over about 0.1 eV, and is negative since it favours the minority spin.", "The crystal lies 34 meV per atom above another structure of this formula, one from our own calculations in space group Pmma.", "This is the lowest state found from 22 collinear starts. The list's distances and energies, per Co or Ni atom, are from rougher runs with fewer k-points, on the structure relaxed from parallel spins. With the two compared states relaxed and with the full k-points, the best other state (spins opposed in none of the Co–Co pairs at 2.44 Å, none of Ni–Ni at 2.44 Å and 1/3 of Co–Ni at 2.46 Å) lies 109 meV per Co or Ni atom higher. The list leaves out further states, from +134 up."]}}